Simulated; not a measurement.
{"formula": "W2Mn3Co", "space_group": "R-3m", "property": "optical response and colour of a metal", "method": {"name": "r²SCAN", "program": "dft", "known_error": "In our tests on 21 metals, its reflectance near 633 nm missed the measured one by 4 percentage points in the median, but by 19 to 28 in copper, TiN and AuAl₂, and in an earlier test by 38 in VN."}, "notes": ["The spectrum is that of independent particles, without local fields or spin–orbit coupling. The free electrons' damping isn't calculated, but taken as 0.1 eV. The transitions between bands are smeared by 0.1 eV, and their lifetimes, which would smooth peaks and dips, are left out.", "A reflectance is a flat surface's at normal incidence, and the colour is that of its mirror reflection in daylight. They and ε are means over polarisations. The film is free-standing and has that mean ε, and the sunlight is AM1.5G. The sphere is far smaller than the wavelength, and a value for a range is a mean over photon energy.", "These are the figures of the magnetic order that is given, and can change much with that order. The plasma energy and colour can be far off if the moments are false. Its magnetic order, with its orbitals, has less symmetry than the structure, and so adds to any difference between polarisations. Domains, or warmth, would average that part out.", "The lowest plasmon is taken as the first energy at which ε₁ rises through zero with an ε₂ under 2, or under 5 if that zero is sharp. The strongest peak of energy loss can lie far higher. Over 8 eV ε₁ often grazes zero, so the plasmon can be many eV wide, and another zero could have counted. Its energy hasn't been tested against measurement.", "The remaining notes are on the crystal's structure and ground state.", "r²SCAN puts the magnetic metals Cr, Fe and Co too low in energy beside many of their compounds, so one that has been made can seem unstable, most of all where that element is among its competing phases.", "r²SCAN can give a metal moments that are too large, or that the real one lacks, and can choose the wrong order."], "caution": "The crystal's structure or ground state is in some doubt; see the notes after the results.", "structure": {"cell": {"a": 4.754, "c": 11.72}, "sites": [["W", "6c", 0, 0, 0.3745], ["Mn", "9d", 0.5, 0, 0.5], ["Co", "3a", 0, 0, 0]], "relaxed_in": "r²SCAN", "starting_structure": "a calculated one from the Alexandria database"}, "values": {"unscreened_plasma_energy_of_free_electrons_eV": 3.37, "polarisation_of_plasmon_and_onset": "along c", "lowest_plasmon_eV": 22.21, "interband_onset_eV": null, "reflectance_percent": {"450 nm": 57, "550 nm": 59, "633 nm": 60, "650 nm": 60}, "permittivity_at_633_nm": {"ε1": 4.8, "ε2": 33}, "interband_ε2": {"0.5 eV": 71, "0.75 eV": 53, "1 eV": 46, "1.25 eV": 44, "1.5 eV": 39, "2 eV": 32, "3 eV": 25, "5 eV": 13}, "colour_CIELAB": {"L*": 81, "a*": 0, "b*": 1, "C*": 1}, "sunlight_absorbed_by_an_opaque_piece_percent": 39, "daylight_through_a_10_nm_film_percent": 13, "width_of_hyperbolic_range_eV": null, "absorption_of_a_small_sphere_in_water_um2_per_um3": {"400 to 700 nm": 9.0, "700 to 1350 nm": 3.2}, "mean_interband_ε2_from_800_to_2500_nm": 48}, "ground_state": {"method": "r²SCAN", "program": "dft", "energy_above_hull_meV_per_atom": 211, "magnetic_order": "ferrimagnetic"}, "notes_on_the_results": {"notes": ["The free electrons' plasma energy is 3.37 eV (3.2 across c and 3.7 along c). The plasmon is given for light polarised along c, where the crystal conducts best. That polarisation's ε₁ first rises through zero at 0.61 eV, but with an ε₂ of 67 that is too damped to count as a plasmon. The lowest zero that is sharp, or has little loss, is the plasmon at 22.21 eV.", "For light polarised along c, the ε₂ of the transitions between bands is already over 1 at 0.3 eV, the lowest energy that is looked at, so no onset is given. A clear window, in which it stays under 1 just above the plasmon, is looked for only where the plasmon lies under 5 eV.", "At 633 nm, depending on the polarisation, the reflectance runs from 59 to 61%, a contrast of 2 points.", "The absorption of a small sphere of it in water has no strong, clear peak between 0.5 and 5 eV, but rises to 37 μm² per μm³ by 5 eV. The sphere's plasmon needs ε₁ near −3.5 and a small ε₂.", "From 2.45 eV to 3.13 eV, ε₁ is negative for one polarisation and positive for another, and that is the widest of several such stretches. But to count as hyperbolic it has to be larger in size than ε₂ in both, and no such range is 0.05 eV wide. Within that stretch it comes nearest at 2.64 eV, where ε is 0.47 + 28i across c and −0.51 + 25i along c.", "The order of its spins splits polarisations that the structure makes alike, so its contrast between polarisations and any hyperbolic range may owe something to that order, and aren't given as values.", "The remaining notes are on the crystal's structure and ground state.", "A non-collinear magnetic order, of which none was calculated, is likely to be lower.", "In its magnetic order, a distortion strains the crystal by up to 0.9% and shifts atoms by up to 0.01 Å, which is averaged out in the structure that is given."]}, "run_times": {"this_property": ["r²SCAN single point with independent-particle optics (6 atoms, 1,152 k-points, 576-point k-mesh for the optics, 102 bands, k·p interpolation between the k-points, spin-polarised): 83 s on 16 vCPUs (AMD EPYC)."]}}